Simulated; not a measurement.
{"material": "amorphous Si₇₇Al₂₃ oxide", "family": "silicate glasses and oxynitrides", "design": {"base": "Si", "second": "Al", "second_percent": 23, "third": null, "third_percent": 0, "fourth": null, "fourth_percent": 0, "nitrogen": 0}, "nominal_atomic_percent": {"Al": 7.97, "O": 65.34, "Si": 26.69}, "method": "The learned potential PET-MAD-S 1.6 cooled 6 melts of about 100 atoms (starting temperature 4100 to 4400 K) at 91 to 98 K/ps, with its pressure corrected to DFT's, to 45% of their starting temperature, and then to 300 K in a few ps. r²SCAN+rVV10 then relaxed each glass's atoms and volume at 0 K. Springs kept the hot anions from pairing. So fast a quench leaves more disorder than a real glass has, and the composition may really crystallise or unmix. VASP then calculated the cells in r²SCAN+rVV10 at one k-point, without spin. A cell counts as relaxed if no force is over 0.15 eV/Å. A learned potential proposes how the ions follow a strain or a field, and directions in which it slides are pinned. That can leave one cell's modulus a fifth too high. The moduli are Voigt's averages, an upper bound. Neighbours are counted within 1.32 times the cation's usual distance to its three nearest anions, and their means are over the cations. The mean bond length averages each kind of bond's median. The formation energy is from the elements' crystals and molecules, whose runs had their own cutoff and k-meshes, with no correction. The electrons' responses are plain r²SCAN's. The spectrum is of independent electrons on a finer mesh, with the empty bands raised by HSE06's shift. Tauc's line is fitted where α is 30,000 to 200,000 per cm, and no gap is given where it ends well below the cells' lowest transitions. The index is at 633 nm, from ε∞ in a finite field, with that spectrum's dispersion.", "check_against_measurements": {"summary": "Against measurements on dense films and bulk glasses of oxides and oxynitrides, this method's mean error, and its root-mean-square error in a change, were: density 1% low and 5% (45 cases); Young's modulus 18% low and 21% (29 cases); index 1% high and 3% (34 cases); dielectric constant κ 3% low and 37% (76 cases); Tauc gap 13% low and 23% (31 cases, and 1 with no value). Over amorphous materials of all sorts, they were 1% high and 2% for 50 bond lengths, and 1% high and 13% for 53 coordination numbers. No formation energy or thermal conductivity was compared.", "properties": {"density": {"bar": "met", "least_change_taken_as_resolved": "12%"}, "Young's modulus": {"bar": "missed, with an error in a change of 21% (23% among films), against a bar of 11% and 64% for predicting no change", "least_change_taken_as_resolved": "26%"}, "refractive index": {"bar": "missed, with an error in a change of 4.1% among films, against a bar of 3.5% and 19% for predicting no change", "least_change_taken_as_resolved": "7%"}, "dielectric constant κ": {"bar": "missed, with an error in a change of 37% (45% among films), against a bar of 15% and 90% for predicting no change", "least_change_taken_as_resolved": "57%"}, "Tauc gap": {"bar": "missed, with an error in a change of 23%, against a bar of 9% and 39% for predicting no change", "least_change_taken_as_resolved": "26%"}, "mean bond length": {"bar": "missed, with an error in a change of 2.7% among films, against a bar of 2% and 22% for predicting no change", "least_change_taken_as_resolved": "4%"}, "mean coordination number": {"bar": "missed, with an error in a change of 13% (15% among films), against a bar of 10% and 69% for predicting no change", "least_change_taken_as_resolved": "17%"}}}, "density_g_per_cm3": {"mean": 2.35, "standard_error": 0.052, "cells": 6}, "youngs_modulus_gpa": {"mean": 74.152, "standard_error": 4.314, "cells": 6}, "refractive_index": {"mean": 1.508, "standard_error": 0.013, "cells": 4}, "static_dielectric_constant": {"mean": 4.547, "standard_error": 0.187, "cells": 4}, "tauc_gap_ev": {"mean": 6.763, "standard_error": 0.133, "cells": 4}, "mean_coordination": {"mean": 4.01, "standard_error": 0.014, "cells": 6}, "mean_bond_length_angstrom": {"mean": 1.648, "standard_error": 0.002, "cells": 6}, "formation_energy_ev_per_atom": {"mean": -2.984, "standard_error": 0.009, "cells": 6}, "reuss_lower_bound_on_youngs_modulus_gpa": 67.508, "neighbours": {"Al": {"O": {"number": 4.042, "median_distance_angstrom": 1.741}}, "O": {"Al": {"number": 0.492, "median_distance_angstrom": 1.741}, "Si": {"number": 1.635, "median_distance_angstrom": 1.62}}, "Si": {"O": {"number": 4.0, "median_distance_angstrom": 1.62}}}, "spectrum": {"note": "Near and below the gap it includes the defect states that so fast a quench leaves.", "photon_energy_ev": [5.8, 6.3, 6.8, 7.3, 7.8, 8.3, 8.8, 9.3, 9.8], "epsilon_2": [0.0, 0.004, 0.019, 0.068, 0.141, 0.251, 0.399, 0.572, 0.795]}, "notes_on_the_results": {"remarks": ["HSE06's highest filled and lowest empty levels at Γ, which may be a defect's, lie 6.00, 6.36, 6.09, 6.23 eV apart in the cells. It puts the six levels on each side of the gap 1.15 eV further apart, on average, than r²SCAN does.", "Tauc's line is fitted to the cells' mean r²SCAN spectrum of independent electrons, raised by that much, where α is 30,000 to 200,000 cm⁻¹. α first reaches 10,000 cm⁻¹ at 7.15 eV and 100,000 cm⁻¹ at 8.80 eV.", "The cells' own indices are 1.524, 1.490, 1.481, 1.536, and those cells' mean density is 2.404 g/cm³."]}, "run_times": ["melt and quench on the learned potential PET-MAD-S 1.6, 4 runs (98 to 101 atoms): 3,274 to 3,448 s each on 4 vCPUs (Intel Xeon).", "r²SCAN+rVV10 relaxation in VASP, 6 runs (98 to 101 atoms): 310 to 421 s each on 16 vCPUs (AMD EPYC, Intel Xeon).", "r²SCAN response to a field in VASP, 4 runs (101 atoms): 660 to 1,147 s each on 16 vCPUs (AMD EPYC, Intel Xeon).", "r²SCAN response to a field in VASP (again, by damped steps, as the Born charges had missed their sum rule), 2 runs (101 atoms): 1,655 to 1,709 s each on 16 vCPUs (AMD EPYC).", "r²SCAN+rVV10 force constants in VASP, 4 runs (101 atoms): 581 to 666 s each on 16 vCPUs (AMD EPYC).", "r²SCAN+rVV10 elastic constants in VASP, 6 runs (98 to 101 atoms): 578 to 1,031 s each on 16 vCPUs (AMD EPYC, Intel Xeon).", "HSE06 levels in VASP, 4 runs (101 atoms): 96 to 204 s each on 16 vCPUs (AMD EPYC, Intel Xeon).", "r²SCAN optical spectrum in VASP, 4 runs (101 atoms): 370 to 438 s each on 16 vCPUs (AMD EPYC, Intel Xeon).", "melt and quench on the learned potential PET-MAD-S 1.6 (with VASP's single points, to correct its pressure), 2 runs (101 atoms): 5,660 to 5,827 s each on 4 vCPUs (AMD EPYC)."]}